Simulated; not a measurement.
{"formula": "YInO3", "space_group": "R-3c", "property": "Seebeck coefficient against doping and temperature", "of": {"carriers": "electrons"}, "method": {"name": "Boltzmann equation at a constant relaxation time, on r²SCAN's bands with spin–orbit coupling", "program": "The DFT code and BoltzTraP2 26.3.1", "known_error": "In our only tests with gaps over 1 eV in r²SCAN, on three oxides and TiCoSb, whose gaps reach 2.2 eV, it fell short of all 14 measured coefficients, typically by a third."}, "notes": ["BoltzTraP2 interpolated the bands from 217 k-points that symmetry leaves distinct, and misses further points near the edges by about 2 meV.", "Each mass is that of one parabolic band with as many electrons and the same conductivity or Seebeck coefficient.", "The values without an axis are for grains of all orientations side by side.", "While one sign of carrier conducts, the coefficient depends on how the relaxation time changes with energy, and not on its length. The second set of values has scattering in proportion to the density of states, which in doped crystals missed measurements by more, nearly always falling short, and sometimes had the wrong sign.", "The highest power factor is sought among the dopings of 10¹⁷ to 10²¹ per cm³ that give the coefficient the carriers' own sign, and leave the Fermi level within 0.5 eV of the gap.", "Doping only moves the Fermi level in the static crystal's bands, which is crude at 10²¹ per cm³. Phonon drag and polarons are left out, and whether the crystal can be so doped or so heated isn't calculated.", "The remaining notes are on the crystal's structure and ground state.", "The gap in r²SCAN is typically 20 to 30% too narrow, by our tests."], "caution": "Some of these results are doubtful; see the notes after them.", "values": {"net_doping_per_cm3": [1e+18, 1e+19, 1e+20, 1e+21], "seebeck_coefficient_microvolt_per_K": {"300 K": [-389, -200, -62, null], "600 K": [-479, -284, -114, null], "900 K": [-533, -336, -155, null]}, "seebeck_coefficient_with_scattering_by_density_of_states_microvolt_per_K": {"300 K": [-340, -158, -39, null], "600 K": [-430, -238, -79, null], "900 K": [-483, -287, -113, null]}, "seebeck_coefficient_by_axis_microvolt_per_K": {"a": {"300 K": [-389, -200, -62, null], "600 K": [-480, -285, -115, null], "900 K": [-534, -337, -156, null]}, "c": {"300 K": [-389, -199, -61, null], "600 K": [-478, -283, -113, null], "900 K": [-531, -335, -153, null]}}, "conductivity_over_relaxation_time_1e18_per_ohm_m_s": {"300 K": [0.064, 0.63, 6.0, null], "600 K": [0.062, 0.62, 5.9, null], "900 K": [0.06, 0.6, 5.8, null]}, "conductivity_over_relaxation_time_by_axis_1e18_per_ohm_m_s": {"a": {"300 K": [0.055, 0.54, 5.2, null], "600 K": [0.053, 0.53, 5.2, null], "900 K": [0.052, 0.52, 5.1, null]}, "c": {"300 K": [0.081, 0.81, 7.7, null], "600 K": [0.079, 0.78, 7.5, null], "900 K": [0.076, 0.76, 7.3, null]}}, "fermi_level_above_the_conduction_band_bottom_eV": {"300 K": [-0.05, 0.02, 0.17, null], "600 K": [-0.16, -0.03, 0.16, null], "900 K": [-0.29, -0.1, 0.13, null]}, "conductivity_mass_in_electron_masses": {"300 K": [0.44, 0.45, 0.47, null], "600 K": [0.46, 0.46, 0.47, null], "900 K": [0.47, 0.47, 0.48, null]}, "seebeck_mass_in_electron_masses": {"300 K": [0.44, 0.44, 0.45, null], "600 K": [0.45, 0.45, 0.45, null], "900 K": [0.45, 0.45, 0.46, null]}, "highest_power_factor_over_relaxation_time_1e10_W_per_m_K2_s": {"300 K": 2.8, "600 K": 7.8, "900 K": 14}, "doping_at_that_power_factor_per_cm3": {"300 K": 3e+19, "600 K": 8e+19, "900 K": 1e+20}, "seebeck_coefficient_at_that_power_factor_microvolt_per_K": {"300 K": -131, "600 K": -131, "900 K": -134}, "gap_of_these_bands_eV": 3.46}, "structure": {"cell": {"a": 5.765, "c": 13.781}, "sites": [["Y", "6a", 0, 0, 0.25], ["In", "6b", 0, 0, 0], ["O", "18e", 0.3769, 0, 0.25]], "relaxed_in": "r²SCAN", "starting_structure": "a guess, made by putting other elements into a known structure and scaling its cell"}, "ground_state": {"method": "r²SCAN", "program": "dft", "energy_above_hull_meV_per_atom": 161, "magnetic_order": "none"}, "notes_on_the_results": {"notes": ["The bands have a gap of 3.46 eV, against a gap of 3.46 eV without spin–orbit coupling.", "Within 0.3 eV of their bottom, the conduction bands have minima at Γ (one valley).", "A null Seebeck coefficient at one doping is where the Fermi level would lie over 0.5 eV beyond the gap, which wasn't calculated.", "The remaining notes are on the crystal's structure and ground state.", "Another structure of this formula, a measured one (COD 4031663) in space group P6_3cm, lies 157 meV per atom below the crystal."]}, "run_times": {"this_property": ["r²SCAN+SOC single point with band energies, 3 runs (10 atoms, 4×4×4 k-mesh): from 7 s (bands at 32 k-points) to 10 s (bands at 173 k-points) on 16 vCPUs, summing to 25 s.", "BoltzTraP2, band interpolation and Boltzmann transport (10 atoms, 9 bands, 217 irreducible k-points): 7 s on 4 vCPUs (AMD EPYC).", "BoltzTraP2, band interpolation and search for valleys (10 atoms, 9 bands, 217 irreducible k-points): 3 s on 4 vCPUs (AMD EPYC).", "Together these used 7.3 vCPU-minutes."]}}